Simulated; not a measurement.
{"formula": "Ag2CuPS4", "space_group": "I-4", "property": "Seebeck coefficient against doping and temperature", "of": {"carriers": "holes"}, "method": {"name": "Boltzmann equation at a constant relaxation time, on r²SCAN's bands with spin–orbit coupling", "program": "The DFT code and BoltzTraP2 26.3.1"}, "notes": ["BoltzTraP2 interpolated the bands from 303 k-points that symmetry leaves distinct, and misses further points near the edges by about 1 meV.", "Each mass is that of one parabolic band with as many holes and the same conductivity or Seebeck coefficient.", "The values without an axis are for grains of all orientations side by side.", "While one sign of carrier conducts, the coefficient depends on how the relaxation time changes with energy, and not on its length. The second set of values has scattering in proportion to the density of states, which in doped crystals missed measurements by more, nearly always falling short, and sometimes had the wrong sign.", "Doping only moves the Fermi level in the static crystal's bands, which is crude at 10²¹ per cm³. Phonon drag and polarons are left out, and whether the crystal can be so doped or so heated isn't calculated.", "The remaining notes are on the crystal's structure and ground state.", "r²SCAN puts Cu's and Ag's filled d levels too high, so such a compound's gap is typically 0.6 to 1.1 eV too narrow, and can close."], "caution": "Some of these results are doubtful; see the notes after them.", "structure": {"cell": {"a": 5.645, "c": 10.004}, "sites": [["Ag", "2a", 0, 0, 0], ["Ag", "2c", 0, 0.5, 0.25], ["Cu", "2b", 0, 0, 0.5], ["P", "2d", 0, 0.5, 0.75], ["S", "8g", 0.1927, 0.27, 0.6307]], "relaxed_in": "r²SCAN", "starting_structure": "a calculated one from the Alexandria database"}, "values": {"net_doping_per_cm3": [1e+18, 1e+19, 1e+20, 1e+21], "seebeck_coefficient_microvolt_per_K": {"300 K": [651, 454, 272, 136], "600 K": [780, 581, 385, 199], "900 K": [822, 625, 427, 232]}, "seebeck_coefficient_with_scattering_by_density_of_states_microvolt_per_K": {"300 K": [520, 324, 143, 36], "600 K": [665, 467, 273, 112], "900 K": [640, 546, 351, 171]}, "seebeck_coefficient_by_axis_microvolt_per_K": {"a": {"300 K": [654, 457, 275, 137], "600 K": [779, 581, 384, 198], "900 K": [819, 622, 424, 228]}, "c": {"300 K": [642, 446, 264, 131], "600 K": [781, 583, 387, 206], "900 K": [832, 635, 438, 244]}}, "conductivity_over_relaxation_time_1e18_per_ohm_m_s": {"300 K": [0.024, 0.24, 2.3, 19], "600 K": [0.016, 0.16, 1.6, 15], "900 K": [0.013, 0.13, 1.3, 12]}, "conductivity_over_relaxation_time_by_axis_1e18_per_ohm_m_s": {"a": {"300 K": [0.027, 0.27, 2.6, 22], "600 K": [0.019, 0.19, 1.9, 17], "900 K": [0.015, 0.15, 1.4, 13]}, "c": {"300 K": [0.017, 0.17, 1.6, 12], "600 K": [0.012, 0.12, 1.1, 10], "900 K": [0.0092, 0.092, 0.91, 8.6]}}, "undoped_seebeck_coefficient_microvolt_per_K": {"900 K": -589}, "undoped_seebeck_coefficient_with_scattering_by_density_of_states_microvolt_per_K": {"900 K": -783}, "undoped_seebeck_coefficient_by_axis_microvolt_per_K": {"a": {"900 K": -574}, "c": {"900 K": -626}}, "undoped_conductivity_over_relaxation_time_1e18_per_ohm_m_s": {"900 K": 0.0011}, "undoped_conductivity_over_relaxation_time_by_axis_1e18_per_ohm_m_s": {"a": {"900 K": 0.0012}, "c": {"900 K": 0.00094}}, "undoped_carriers_of_each_sign_per_cm3": {"900 K": 1.1e+16}, "fermi_level_below_the_valence_band_top_eV": {"300 K": [-0.12, -0.06, 0.01, 0.09], "600 K": [-0.32, -0.2, -0.08, 0.05], "900 K": [-0.56, -0.38, -0.2, -0.01]}, "conductivity_mass_in_electron_masses": {"300 K": [1.2, 1.2, 1.2, 1.5], "600 K": [1.7, 1.7, 1.7, 1.9], "900 K": [2.2, 2.2, 2.2, 2.4]}, "seebeck_mass_in_electron_masses": {"300 K": [3.4, 3.4, 3.8, 5.3], "600 K": [4.6, 4.6, 4.6, 4.8], "900 K": [4.3, 4.3, 4.3, 4.2]}, "highest_power_factor_over_relaxation_time_1e10_W_per_m_K2_s": {"300 K": 34, "600 K": 58, "900 K": 64}, "doping_at_that_power_factor_per_cm3": {"300 K": 1e+21, "600 K": 1e+21, "900 K": 1e+21}, "seebeck_coefficient_at_that_power_factor_microvolt_per_K": {"300 K": 136, "600 K": 199, "900 K": 232}, "gap_of_these_bands_eV": 1.48}, "ground_state": {"method": "r²SCAN", "program": "dft", "energy_above_hull_meV_per_atom": 7, "magnetic_order": "none"}, "notes_on_the_results": {"notes": ["The bands have a gap of 1.48 eV, against a gap of 1.51 eV without spin–orbit coupling.", "Within 0.3 eV of their top, the valence bands have maxima at a point near k = (0.61, 0, 0) (4 valleys, with one spin), at a point near k = (0.6, 0.01, 0) (4 valleys, with one spin, 0.04 eV lower), at the zone-boundary point k = (0.5, 0.5, 0) (2 valleys, 0.05 eV lower), at Γ (one valley, 0.10 eV lower) and further off at other points. Here k is in the reciprocal axes of the conventional cell. Valleys with a barrier of under 15 meV between them count as one. Where the coupling parts the spins, a valley that is named for a point may lie beside it.", "At 900 K and light doping, the undoped crystal's own electrons and holes shrink the second set's values, which then hang on the gap.", "The undoped values hang on the gap, and the coefficient above all on the assumption that electrons and holes have the same relaxation time. At 900 K they hold only for a perfect crystal, since a real one's defects can outnumber so few carriers. At 900 K the coefficient can be tens of μV/K off, since the sums count no state over 18 kT from the Fermi level. At 300 and 600 K the gap is too wide for the sums to give them.", "The highest power factor is sought among the dopings of 10¹⁷ to 10²¹ per cm³ that give the coefficient the carriers' own sign, and leave the Fermi level within 0.5 eV of the gap. At 300, 600 and 900 K it is still rising at one of those limits."], "on_the_method": {"known_error": "In our only tests with gaps over 1 eV in r²SCAN, on three oxides and TiCoSb, whose gaps reach 2.2 eV, it fell short of all 14 measured coefficients, typically by a third."}}, "run_times": {"this_property": ["r²SCAN+SOC single point with band energies, 3 runs (8 atoms, 4×4×4 k-mesh): from 14 s (bands at 39 k-points) to 43 s (bands at 210 k-points) on 16 vCPUs (AMD EPYC), summing to 78 s.", "BoltzTraP2, band interpolation and Boltzmann transport (8 atoms, 14 bands, 303 irreducible k-points): 6 s on 4 vCPUs (AMD EPYC).", "BoltzTraP2, band interpolation and search for valleys (8 atoms, 14 bands, 303 irreducible k-points): 3 s on 4 vCPUs (AMD EPYC).", "Together these used 21 vCPU-minutes."]}}